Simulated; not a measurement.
{"fragment": "Al(EtCp)", "formula": "AlC7H9", "abbreviations": {"EtCp": "ethylcyclopentadienyl, C7H9"}, "face": "NiAl(100)", "about": "Part of a network of reactions for the thermal atomic layer deposition of NiAl on itself. The slab was cut from the crystal at rev-vdW-DF2's lattice (a = 2.881 Å), and is 8.6 Å thick, with its lowest 57% of atoms held and Al outermost. In rev-vdW-DF2 its surface energy is 26% above that of the lowest face that was tried, (110), at chemical potentials midway between those of the film's equilibria with its two neighbouring solids. In rev-vdW-DF2's tests of this slab with Cl, CO and an adatom, a finer k-mesh than the energies' moved an energy of adsorption by up to 0.02 eV (1.4%), a wider cell (where the site was the same) by 0.007 eV (0.4%), and more held layers by 0.03 eV (1.9%), where the percentages are of those energies' mean size.", "method": "Plane-wave PAW DFT. rev-vdW-DF2 made the structures and vibrations, from starts that learned potentials proposed, and r²SCAN+rVV10, optB88-vdW and RPBE are single points on those structures. optB88-vdW is close kin to rev-vdW-DF2, so their agreement shows little, and RPBE has no dispersion, so it binds large fragments too weakly. A star marks what is adsorbed. Each fragment is alone in its cell on a clean face, where a film that grows is crowded and rough. Energies are electronic, with no zero-point energy unless they say so. The slab is Al48Ni36, with its lowest 48 atoms held, in a cell of 1.00 nm² by 27.5 Å, with a dipole correction. Its k-mesh is 2×2 shifted for structures and 3×3 shifted for energies, which are extrapolated from a Gaussian smearing of 0.2 eV. Each energy had a search for lower electronic states. rev-vdW-DF2's also tested for a magnet, and the other methods have spin only where it found one. Free molecules and solids were relaxed in rev-vdW-DF2 too, in cells and meshes of their own, and each method has one cutoff for them and the slab. Atoms count as bonded within 1.22 times the sum of their covalent radii plus 0.1 Å, and hollows of different stacking aren't told apart. Wavenumbers are with the slab held still, so by the reduced mass the stretch of a bond to one of its atoms is too low, by up to about half where that atom is much the lighter.", "search": "The learned potential PET-MAD relaxed 112 starts, which were made by docking it at random sites. It then tried 96 changes to the lowest. Another learned potential relaxed 144 more starts. DFT relaxed 6 of the proposed structures. Its state came from none of those searches' starts, but from a second search or a saddle's descent.", "known_errors": ["Against 9 binding energies of H, O and small molecules on Ru, Rh and Ir, derived from measurements, the mean absolute error was 0.33 eV (29% of the mean size) in rev-vdW-DF2, 0.49 (43%) in r²SCAN+rVV10, 0.33 (29%) in optB88-vdW and 0.29 (25%) in RPBE. In rev-vdW-DF2, all of them were too strong. RPBE's error is mostly that of NH₃ and two alkanes, which it binds too weakly or not at all. In rev-vdW-DF2, 7 differences between them of over 0.2 eV (0.61 on average) were 25% off, and 100% had the right sign. So rev-vdW-DF2 missed our pass mark (0.2 eV and 25%, with differences under 50% off and 85% right in sign). Trends between faces are barely tested. No measured case had a halogen, a precursor or a large ligand, or was on Mo or a compound.", "In all 26 whole reactions that were checked against tabulated enthalpies (of metal halides, carbonyls and RuO₄), all four methods put the way from the gaseous precursor to the film too far uphill, by a mean 1.6 to 1.9 eV a molecule (47% to 57% of the mean size). Their spread doesn't show this error, and how it's shared among the steps is unknown.", "A random 75 early fragments were searched again, about three times as hard and from another seed. In rev-vdW-DF2 that found a state over 0.1 eV lower (3% of a mean formation energy) in 6 of them, by at most 0.8 eV. The larger ones among them had had about 50 to 65 starts on PET-MAD, where later ones have 112."], "first_starts_that_became_something_else_on_PET-MAD": {"Al(cyclo[C(CH2CH3)CHCCHCH])* + H*": 4, "Al* + (EtCp)*": 1}, "adsorption_energy_eV": {"reaction": "Al(EtCp)(g) → Al(EtCp)*", "rev-vdW-DF2": -2.63, "r²SCAN+rVV10": -2.84, "optB88-vdW": -2.69, "RPBE": -1.12, "range": "1.72 eV, 74% of their mean size (0.21 eV without RPBE)", "signs": "agree"}, "formation_energy_eV": {"reaction": "Al(solid) + 7 CH4(g) → Al(EtCp)* + 9.5 H2(g)", "rev-vdW-DF2": 5.22, "r²SCAN+rVV10": 6.21, "optB88-vdW": 5.03, "RPBE": 7.59, "range": "2.56 eV, 43% of their mean size (1.18 eV without RPBE)", "signs": "agree"}, "desorption": {"about": "Whole, by detailed balance with an ideal gas, assuming that every collision sticks with no barrier, on 15 sites a nm². It may react sooner. The adsorbate's atoms vibrate harmonically on a rigid slab, with imaginary modes and those under 50 cm⁻¹ raised to that, which understates the entropy of what is loosely bound.", "°C": [200, 300, 400], "rev-vdW-DF2_zero_point_change_on_adsorbing_eV": -0.08, "free_energy_of_adsorption_at_10_Pa_eV": {"rev-vdW-DF2": [-1.18, -0.86, -0.55], "r²SCAN+rVV10": [-1.39, -1.07, -0.76], "optB88-vdW": [-1.24, -0.92, -0.61], "RPBE": [0.33, 0.65, 0.96]}, "log10_rate_constant_per_s": {"rev-vdW-DF2": [-8.7, -3.8, -0.3], "r²SCAN+rVV10": [-10.9, -5.6, -1.9], "optB88-vdW": [-9.3, -4.3, -0.8], "RPBE": [7.4, 9.5, 11.0], "range": [18.3, 15.1, 12.9], "range_without_RPBE": [2.2, 1.8, 1.6]}}, "in_rev-vdW-DF2": {"bonded": "Al to 4 Al; C to 1 Al (×4)", "bonds_to_the_slab_Å": {"Al1–Al(s)": [2.58, 2.58, 3.04, 3.05], "C9–Al(s)": [2.06], "C10–Al(s)": [2.05], "C14–Al(s)": [2.05], "C16–Al(s)": [2.04]}, "own_bonds_Å": {"C2–C6": 1.53, "C6–C9": 1.54, "C9–C10": 1.57, "Al1–C12": 2.0, "C10–C12": 1.54, "C12–C14": 1.53, "C9–C16": 1.57, "C14–C16": 1.56}, "bader_charge_e": "not given, as its basins were doubtful", "work_function_eV": {"clean": 4.22, "with_it": 4.14}, "largest_move_of_a_slab_atom_Å": 0.15, "wavenumbers_cm-1": "90 106 137 157 178 186 190 235 249 282 316 385 437 523 543 630 669 697 737 783 838 862 874 899 929 960 972 982 1032 1040 1049 1092 1132 1161 1182 1214 1247 1291 1342 1410 1426 1433 2858 2868 2885 2888 2912 2928 2942 2961 2998", "poses_and_their_eV_above_it_on_the_structures_mesh": [["Al to 4 Al; C to 1 Al (×4)", 0.0], ["Al to 4 Al", 0.27], ["Al to 2 Al; C to 1 Al (×2)", 0.94]], "structure_Å": "Al1 0.00 0.00 1.88; C2 4.65 -4.37 3.27; H3 4.80 -4.91 4.21; H4 5.43 -3.58 3.20; H5 4.84 -5.09 2.45; C6 3.24 -3.79 3.17; H7 3.05 -3.18 4.07; H8 2.52 -4.63 3.21; C9 2.94 -2.94 1.93; C10 1.47 -2.42 1.98; H11 0.81 -3.12 2.52; C12 1.54 -1.03 2.65; H13 1.62 -1.09 3.75; C14 2.79 -0.44 1.99; H15 3.21 0.42 2.53; C16 3.81 -1.62 1.89; H17 4.51 -1.61 2.74; Al(s) -1.70 -0.73 0.08; Al(s) 0.81 -2.30 0.05; Al(s) 2.43 0.14 0.05; Al(s) 0.01 1.84 0.08; Al(s) 3.20 -3.86 0.11; Al(s) 4.79 -1.49 0.10"}, "notes_on_the_results": {"doubts": ["It has a ring that lies on the slab, and holds its Al by only one carbon, so it's well on the way to splitting."]}, "run_times": ["a search for a fragment's poses with the learned potential PET-MAD (101 atoms): 1,203 s on 16 vCPUs (Intel Xeon).", "relaxations with a learned potential, and not DFT (101 atoms): 20 s on one shared H100.", "rev-vdW-DF2 relaxation of a slab, 7 runs (84 to 101 atoms): 53 to 767 s each on 16 vCPUs (AMD EPYC, Intel Xeon).", "rev-vdW-DF2 single point on a slab, with a search for lower electronic states, 3 runs (84 to 101 atoms): 37 to 701 s each on 16 vCPUs (AMD EPYC, Intel Xeon).", "r²SCAN+rVV10 single point on a slab, with a search for lower electronic states, 2 runs (84 to 101 atoms): 130 to 162 s each on 16 vCPUs (AMD EPYC).", "optB88-vdW single point on a slab, with a search for lower electronic states, 2 runs (84 to 101 atoms): 51 to 73 s each on 16 vCPUs (AMD EPYC, Intel Xeon).", "RPBE single point on a slab, with a search for lower electronic states, 2 runs (84 to 101 atoms): 44 to 82 s each on 16 vCPUs (Intel Xeon).", "rev-vdW-DF2 force constants of an adsorbate by finite differences in the DFT code, 3 runs (101 atoms): 346 to 604 s each on 16 vCPUs (AMD EPYC)."]}